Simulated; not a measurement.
{"film": "hydrogenated amorphous silicon carbonitride (SiCN:H) with 39% H", "guest": "Ag", "charge": "0", "method": "Plane-wave PAW DFT in our DFT code, at Γ, in fixed periodic cells with one added atom of the guest. Many starts were proposed by a learned potential, and r²SCAN found every structure here, with a cutoff of 330 eV, coarse grids and a held total spin. Energies are single points at those structures, with a free spin and the program's search for lower electronic states, in r²SCAN, r²SCAN+rVV10 and PBEsol at 570 eV, and in HSE06 and DD-PBE0 at 510 eV. (The cutoffs are smooth, and the program's warnings quote their upper ends, 10% higher.) Another method may prefer another site, spin or path than r²SCAN's. DD-PBE0 is PBE0 with 1/ε∞ of exact exchange, here 0.3. A full shell with a wide gap was tested for a magnetic state only in r²SCAN. There is no spin–orbit coupling, and no thermal or zero-point term. A cell's highest filled and lowest empty Kohn–Sham levels are given where they lie at the guest, shifted for its images, which can put them outside the gap.", "cells": "The film is modelled by 5 periodic cells, with no surface, which were chosen from 12 for a low energy and a wide gap. Each was built from chosen groups, with no dangling bond, by Wooten, Winer and Weaire's bond switching on our own rough springs, at a chosen 1.9 g/cm³, so its chemistry is assumed, and a deposited film has more defects. The learned potential PET-MAD-S 1.6 then relaxed each, with or without a brief anneal, and kept whichever of 50 or more local disturbances lowered it, and r²SCAN+rVV10 relaxed it to zero stress. This record uses 4 of them.", "check_against_measurements": "This film and charge haven't been checked. In the method's main check, which it missed, singly charged ions' barriers in SiO₂ and As₂Se₃ were about a quarter too low. Six looser comparisons were from 56% too low to 31% too high, and four disputed or doubtful measurements were missed by factors of 2 to 9.", "known_errors": "Cells' barriers scatter by a median 21% of their mean. A missed chain leaves a barrier too high, and a missed site too low. Searched twice as hard from another seed, 11 barriers under 2.8 eV moved by a mean of 7% (37% at worst). Higher ones are usually too high: 11 moved by a mean of 12% (39% at worst), mostly downwards. The RPA, at r²SCAN's structures, differed from 113 full shells' barriers by a mean of 4%, and VASP's r²SCAN from 14 barriers by 1%. In cells four times as large, 9 barriers at charge +1 moved by a mean of 1.4%, and 3 other saddles weren't found again. Real films have rarer and deeper traps, and other defects, than a few small cells do.", "film_alone": {"atoms_in_a_cell": {"Si": 36, "N": 22, "C": 28, "H": 54}, "density_g_per_cm3": 1.89, "r²SCAN_permittivity_at_Γ_as_a_median_of_three_cells": {"static": 4.92, "optical": 3.31}, "gap_at_Γ_eV": {"r²SCAN": 4.04, "r²SCAN+rVV10": 3.95, "PBEsol": 3.52, "HSE06": 4.76, "DD-PBE0": 5.89}}, "definitions": "A cell's barrier is the highest top on the lowest chain of hops found that takes the guest from its lowest site to a site at least 10 Å away, and counts from the lowest site. The search, in r²SCAN, pulled the guest from the low sites in many directions, ran elastic bands between some of them, converged the saddles that mattered, and relaxed to both sides of each. The other methods were run only at the first site and r²SCAN's one or two highest tops, so they can miss their own highest. It's that atom's own barrier, with no field and no other defect. The charge is the whole cell's, and the barrier has no correction for its images. The film's strain energy is that of its atoms as they stand, with the guest taken away, over the untouched film. Its lasting change compares the last site with the first, each emptied and relaxed. Two of the film's atoms count as bonded up to 0.33 Å over their covalent radii's sum, unless both are Si, Ge, B or P and they share two or more N, O or C neighbours. A bond is listed as broken or made only if their distance also changes by over 0.5 Å, and a metal's contacts with metals, Si or Ge aren't listed.", "this_charge's_mean_energy_over_the_stablest_at_mid-gap_eV": {"r²SCAN": 0.31, "HSE06": 0.13}, "mean_barrier_eV": {"r²SCAN": 0.69, "r²SCAN+rVV10": 0.69, "PBEsol": 0.61, "HSE06": 0.71, "DD-PBE0": 0.72}, "methods_spread_percent_of_r²SCAN's": 16, "methods_agree_on_the_cells'_order": true, "rates": {"about": "log₁₀ of the rate a second of such a move, from each method's mean barrier, with an assumed prefactor of 10¹³ a second, no field, and the film and the charge unchanged. An error of 0.2 eV is 1.5 powers of ten at 400 °C.", "100 °C": {"r²SCAN": 3.7, "r²SCAN+rVV10": 3.7, "PBEsol": 4.8, "HSE06": 3.4, "DD-PBE0": 3.3, "r²SCAN's_slowest_and_fastest_cells": [-5.3, 8.0]}, "400 °C": {"r²SCAN": 7.8, "r²SCAN+rVV10": 7.8, "PBEsol": 8.4, "HSE06": 7.7, "DD-PBE0": 7.6, "r²SCAN's_slowest_and_fastest_cells": [2.8, 10.2]}}, "by_cell": {"cell 1": {"search": "155 pulls and 5 bands met 25 sites and 7 converged saddles, in 5,146 force calls, of which the last 3,749 gained little or nothing.", "barrier_eV": {"r²SCAN": 0.37, "r²SCAN+rVV10": 0.36, "PBEsol": 0.38, "HSE06": 0.4, "DD-PBE0": 0.39}, "r²SCAN": {"lowest_site": {"film's_bonds_changed": "none", "neighbours_Å": "H 2.06, H 2.17", "guest's_Bader_charge_e": 0.0, "cell's_moment_μB": 1.0, "guest's_Hirshfeld_moment_μB": 0.62, "highest_filled_level": {"over_the_film's_valence_edge_eV": 1.31, "share_on_the_guest": 0.5}, "lowest_empty_level": {"over_the_film's_valence_edge_eV": 2.37, "share_on_the_guest": 0.44}, "film's_strain_energy_eV": 0.04, "atoms_within_3.6_Å_of_the_guest_xyz": "H -1.85 0.63 0.64; H -1.03 -1.58 -1.07; H -1.34 0.80 -1.97; H -0.09 -2.50 1.21; H 1.10 -0.54 2.55; H -0.61 2.89 0.09; H -2.04 -1.70 1.95; H -3.22 -1.05 -0.45; C -2.14 0.79 -2.72; Si -1.21 -3.03 -1.46; Si -3.22 1.21 1.03; H 1.09 -3.23 -1.13"}, "highest_top": {"distance_from_the_lowest_site_Å": 2.8, "film's_bonds_changed_since_then": "none", "neighbours_Å": "H 2.27, H 2.28", "guest's_Bader_charge_e": 0.03, "cell's_moment_μB": 1.0, "guest's_Hirshfeld_moment_μB": 0.57, "highest_filled_level": {"over_the_film's_valence_edge_eV": 1.61, "share_on_the_guest": 0.46}, "lowest_empty_level": {"over_the_film's_valence_edge_eV": 2.57, "share_on_the_guest": 0.42}, "film's_strain_energy_eV": 0.11, "atoms_within_3.6_Å_of_the_guest_xyz": "H -1.17 -1.83 -0.67; H -0.98 0.51 -2.00; H 2.32 -0.70 0.27; H -1.22 2.25 0.24; H 1.43 -1.49 1.59; C 2.32 -1.56 0.95; H -2.42 -0.36 1.76; Si -2.34 1.07 -1.63; Si -2.58 -1.72 -0.17; H 0.87 -2.63 -1.50; C -1.93 2.58 -0.53; N -2.62 -1.32 1.50; N -3.29 -0.36 -1.05"}, "hops": [{"top_eV": 0.37, "neighbours_at_the_top_Å": "H 2.27, H 2.28", "next_site_eV": 0.03, "neighbours_there_Å": "H 2.11, H 2.26", "guest_moves_Å": 6.6, "film's_largest_move_Å": 0.2, "lesser_sites_passed": 3}, {"top_eV": 0.2, "neighbours_at_the_top_Å": "none (the nearest is H at 2.59)", "next_site_eV": 0.14, "neighbours_there_Å": "H 2.17", "guest_moves_Å": 4.1, "film's_largest_move_Å": 0.2}, {"top_eV": 0.23, "neighbours_at_the_top_Å": "none (the nearest is H at 2.54)", "next_site_eV": 0.07, "neighbours_there_Å": "H 2.02", "guest_moves_Å": 3.9, "film's_largest_move_Å": 0.2}, {"top_eV": 0.14, "top_is": "a site with next to no barrier beside it", "neighbours_at_the_top_Å": "none (the nearest is H at 2.61)", "next_site_eV": 0.14, "neighbours_there_Å": "none (the nearest is H at 2.61)", "guest_moves_Å": 2.1, "film's_largest_move_Å": 0.1}], "film's_bonds_changed_at_the_end": "none", "lasting_change_in_the_film_eV": 0.0}}, "cell 2": {"search": "122 pulls and 7 bands met 18 sites and 9 converged saddles, in 4,427 force calls, of which the last 3,703 gained little or nothing.", "barrier_eV": {"r²SCAN": 0.64, "r²SCAN+rVV10": 0.65, "PBEsol": 0.52, "HSE06": 0.67, "DD-PBE0": 0.67}, "r²SCAN": {"lowest_site": {"film's_bonds_changed": "none", "neighbours_Å": "N 2.65", "guest's_Bader_charge_e": 0.04, "cell's_moment_μB": 1.0, "guest's_Hirshfeld_moment_μB": 0.63, "highest_filled_level": {"over_the_film's_valence_edge_eV": 1.32, "share_on_the_guest": 0.54}, "lowest_empty_level": {"over_the_film's_valence_edge_eV": 2.4, "share_on_the_guest": 0.49}, "film's_strain_energy_eV": 0.02, "atoms_within_3.6_Å_of_the_guest_xyz": "H 2.42 -0.41 -0.54; N 1.05 -2.32 0.72; H -1.87 -1.56 -1.16; H -1.92 -1.93 0.65; H -0.01 -0.98 2.63; H 0.68 -0.27 -2.75; H -2.37 -0.33 1.91; H 2.85 1.20 -1.09; C 3.24 0.30 -0.59; Si 0.99 -2.05 2.43; C 0.37 -1.23 -3.16; H -2.03 2.69 0.58; H -3.29 0.97 -0.41; N -1.72 -2.88 0.91; Si -0.24 -3.49 0.34; H 3.52 0.58 0.42"}, "highest_top": {"distance_from_the_lowest_site_Å": 7.2, "film's_bonds_changed_since_then": "none", "neighbours_Å": "H 2.05, H 2.13", "guest's_Bader_charge_e": 0.08, "cell's_moment_μB": 1.0, "guest's_Hirshfeld_moment_μB": 0.55, "highest_filled_level": {"over_the_film's_valence_edge_eV": 1.61, "share_on_the_guest": 0.42}, "lowest_empty_level": {"over_the_film's_valence_edge_eV": 2.48, "share_on_the_guest": 0.4}, "film's_strain_energy_eV": 0.19, "atoms_within_3.6_Å_of_the_guest_xyz": "H 1.22 -1.21 -1.13; H -1.03 0.81 1.67; H -2.19 -0.08 -0.92; H 0.88 2.41 0.94; H 2.64 -1.00 -0.08; C 2.24 -1.56 -0.92; H 2.09 1.28 1.59; C -1.86 1.53 1.86; H -1.34 2.75 -0.57; C -3.03 0.62 -0.79; H 1.55 -1.55 2.34; Si -2.44 2.12 0.17; H 1.99 2.01 -1.60; C 1.88 2.34 1.40; H 0.32 -1.38 -3.02"}, "hops": [{"top_eV": 0.54, "neighbours_at_the_top_Å": "H 1.84, H 2.21, H 2.22, H 2.24, H 2.26", "next_site_eV": 0.13, "neighbours_there_Å": "H 2.10, H 2.14", "guest_moves_Å": 6.5, "film's_largest_move_Å": 0.3, "lesser_sites_passed": 2}, {"top_eV": 0.64, "neighbours_at_the_top_Å": "H 2.05, H 2.13", "next_site_eV": 0.03, "neighbours_there_Å": "H 2.21", "guest_moves_Å": 4.9, "film's_largest_move_Å": 0.3}, {"top_eV": 0.17, "top_is": "a site with next to no barrier beside it", "neighbours_at_the_top_Å": "H 2.00", "next_site_eV": 0.17, "neighbours_there_Å": "H 2.00", "guest_moves_Å": 3.2, "film's_largest_move_Å": 0.4}], "film's_bonds_changed_at_the_end": "none", "lasting_change_in_the_film_eV": 0.0}}, "cell 3": {"search": "129 pulls and 3 bands met 20 sites and 6 converged saddles, in 3,095 force calls, until nothing was left to try.", "barrier_eV": {"r²SCAN": 0.4, "r²SCAN+rVV10": 0.41, "PBEsol": 0.34, "HSE06": 0.41, "DD-PBE0": 0.42}, "r²SCAN": {"lowest_site": {"film's_bonds_changed": "none", "neighbours_Å": "H 2.34, N 2.60", "guest's_Bader_charge_e": 0.06, "cell's_moment_μB": 1.0, "guest's_Hirshfeld_moment_μB": 0.56, "highest_filled_level": {"over_the_film's_valence_edge_eV": 1.86, "share_on_the_guest": 0.44}, "lowest_empty_level": {"over_the_film's_valence_edge_eV": 2.92, "share_on_the_guest": 0.41}, "film's_strain_energy_eV": 0.06, "atoms_within_3.6_Å_of_the_guest_xyz": "H -0.54 0.41 2.24; H -0.26 -1.77 -1.68; H -0.39 -2.05 1.52; N 2.55 -0.48 -0.17; H -0.10 2.78 -1.09; N 1.31 0.10 -2.72; Si 2.58 0.48 -1.60; N -0.31 -0.07 3.11; H -3.00 -0.37 -0.93; Si 0.86 -1.60 -2.67; H -2.80 0.43 1.77; H 0.75 3.37 0.32; Si -0.31 -1.78 2.99; H 2.27 2.07 1.76; N 2.70 2.06 -1.12"}, "highest_top": {"distance_from_the_lowest_site_Å": 5.6, "film's_bonds_changed_since_then": "none", "neighbours_Å": "H 1.94, H 2.28", "guest's_Bader_charge_e": 0.05, "cell's_moment_μB": 1.0, "guest's_Hirshfeld_moment_μB": 0.51, "highest_filled_level": {"over_the_film's_valence_edge_eV": 2.04, "share_on_the_guest": 0.41}, "lowest_empty_level": {"over_the_film's_valence_edge_eV": 2.88, "share_on_the_guest": 0.38}, "film's_strain_energy_eV": 0.11, "atoms_within_3.6_Å_of_the_guest_xyz": "H -0.51 0.98 -1.59; H -1.91 0.25 1.23; H 1.99 -0.57 1.37; H 2.46 -0.88 -0.30; H -0.73 -2.45 0.94; C 2.51 -1.28 0.72; Si -1.53 2.08 -1.78; C 0.00 -2.88 1.64; C -2.78 0.03 1.87; N -1.60 2.95 -0.19; H -0.01 -2.27 2.54; H 2.27 1.59 -2.02; N 1.36 3.06 0.74; H 0.35 3.11 -1.49; H -3.12 0.41 -1.52; H -1.54 -0.62 -3.10; Si 1.69 -2.98 0.86"}, "hops": [{"top_eV": 0.27, "neighbours_at_the_top_Å": "N 2.53", "next_site_eV": 0.21, "neighbours_there_Å": "H 1.97", "guest_moves_Å": 3.9, "film's_largest_move_Å": 0.1}, {"top_eV": 0.4, "neighbours_at_the_top_Å": "H 1.94, H 2.28", "next_site_eV": 0.29, "neighbours_there_Å": "H 2.20, H 2.34, N 2.51", "guest_moves_Å": 3.1, "film's_largest_move_Å": 0.3}, {"top_eV": 0.36, "neighbours_at_the_top_Å": "H 2.21, H 2.27, H 2.35", "next_site_eV": 0.11, "neighbours_there_Å": "N 2.71", "guest_moves_Å": 5.1, "film's_largest_move_Å": 0.2, "lesser_sites_passed": 1}, {"top_eV": 0.19, "neighbours_at_the_top_Å": "H 2.31, N 2.66", "next_site_eV": 0.0, "neighbours_there_Å": "H 2.34, N 2.60", "guest_moves_Å": 3.8, "film's_largest_move_Å": 0.3}], "film's_bonds_changed_at_the_end": "none", "lasting_change_in_the_film_eV": 0.0}}, "cell 4": {"search": "163 pulls and 6 bands met 37 sites and 16 converged saddles, in 6,125 force calls, of which the last 3,790 gained little or nothing.", "barrier_eV": {"r²SCAN": 1.36, "r²SCAN+rVV10": 1.35, "PBEsol": 1.21, "HSE06": 1.34, "DD-PBE0": 1.39}, "r²SCAN": {"lowest_site": {"film's_bonds_changed": {"broken": {"Si–C": 1}}, "neighbours_Å": "C 2.21, Si 2.46", "guest's_Bader_charge_e": 0.19, "cell's_moment_μB": 1.0, "guest's_Hirshfeld_moment_μB": 0.22, "highest_filled_level": {"over_the_film's_valence_edge_eV": 0.99, "share_on_the_guest": 0.22}, "lowest_empty_level": {"over_the_film's_valence_edge_eV": 1.97, "share_on_the_guest": 0.24}, "film's_strain_energy_eV": 1.23, "atoms_within_3.6_Å_of_the_guest_xyz": "C 1.74 0.95 -0.96; Si -0.93 2.04 1.02; H 1.16 -1.01 2.03; H -2.23 0.94 -0.79; Si 2.81 0.04 0.24; C -2.53 1.36 0.18; H 0.89 -2.71 -0.45; C 2.21 -0.68 2.00; H -0.58 0.54 -2.99; H 0.19 -2.42 -2.04; Si 1.54 2.80 -0.74; C 1.05 -2.87 -1.52; Si 1.86 0.72 -2.82; C 0.06 3.48 0.21"}, "highest_top": {"distance_from_the_lowest_site_Å": 10.3, "film's_bonds_changed_since_then": {"made": {"Si–C": 1}}, "neighbours_Å": "H 1.93, H 2.32, H 2.33, Si 3.15", "guest's_Bader_charge_e": 0.06, "cell's_moment_μB": 1.0, "guest's_Hirshfeld_moment_μB": 0.49, "highest_filled_level": {"over_the_film's_valence_edge_eV": 1.73, "share_on_the_guest": 0.38}, "lowest_empty_level": {"over_the_film's_valence_edge_eV": 2.5, "share_on_the_guest": 0.37}, "film's_strain_energy_eV": 0.12, "atoms_within_3.6_Å_of_the_guest_xyz": "H 1.86 -0.48 0.07; H -2.09 -0.01 -1.00; H -0.88 -1.01 1.91; H 1.23 -0.25 2.08; H 1.09 2.10 -1.28; H -2.20 -1.86 -0.31; C -2.50 0.93 -1.38; H 0.38 -2.91 -0.97; C 0.39 2.25 -2.10; Si -1.37 2.41 -1.49; H 0.52 1.43 -2.81; N -1.63 -1.05 2.61; H -0.71 3.28 0.63; Si 3.34 -0.80 -0.06; N -3.00 0.98 1.40; C 1.78 -0.44 3.01"}, "hops": [{"top_eV": 1.17, "neighbours_at_the_top_Å": "H 2.34, Si 2.69", "next_site_eV": 0.95, "neighbours_there_Å": "N 2.41", "guest_moves_Å": 2.8, "film's_largest_move_Å": 1.8}, {"top_eV": 1.11, "neighbours_at_the_top_Å": "H 2.17, Si 3.06", "next_site_eV": 0.96, "neighbours_there_Å": "H 2.02", "guest_moves_Å": 4.5, "film's_largest_move_Å": 0.4, "lesser_sites_passed": 1}, {"top_eV": 1.36, "neighbours_at_the_top_Å": "H 1.93, H 2.32, H 2.33, Si 3.15", "next_site_eV": 1.08, "neighbours_there_Å": "N 2.57", "guest_moves_Å": 8.8, "film's_largest_move_Å": 0.9, "lesser_sites_passed": 2}], "film's_bonds_changed_at_the_end": {"made": {"Si–C": 1}}, "lasting_change_in_the_film_eV": 0.0}}}, "run_times": ["further relaxations at one charge, in r²SCAN at the searches' cutoff, in our DFT code, 4 runs (141 atoms): 83 to 105 s each on one H100.", "a stretch of the search for hops, in r²SCAN at the searches' cutoff, in our DFT code, 4 runs (141 atoms): 545 to 1,099 s each on one H100.", "single points in r²SCAN, with the search for lower states, in our DFT code, 10 runs (140 to 141 atoms): 100 to 390 s each on 8 vCPUs (AMD EPYC 9755).", "single points in r²SCAN, then r²SCAN+rVV10, then PBEsol, with the search for lower states, in our DFT code, 12 runs (141 atoms): 128 to 225 s each on 8 vCPUs (AMD EPYC 9755).", "single points in HSE06, then DD-PBE0, with the search for lower states, in our DFT code, 12 runs (141 atoms): 21 to 35 s each on one H100.", "relaxations of the film with the guest taken out, in r²SCAN at the searches' cutoff, in our DFT code, 4 runs (140 atoms): 113 to 184 s each on 4 vCPUs (AMD EPYC 9755)."]}